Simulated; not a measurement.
{"series": "decomposition of an adsorbed fragment, as the crystal changes (reaction: CH₃* → CH₂* + H*; face: (001)-2×1; cover of the other sites: H; site: the two atoms of one dimer; other atom's group: nothing)", "what_changes": "the crystal", "about": "These values are gathered from the members' own records, and the series may have further members that aren't given here. A pair of members is compared in the methods that have both. The methods disagree on it if two put it in opposite orders, each by more than any stated margin, and it's otherwise too close to tell if one is within that margin. Signs are counted likewise. A percentage is null where the mean size is within the margin. Agreement between methods doesn't show that they're right.", "quantities": [{"quantity": "the barrier from the lowest earlier minimum on the surface to the saddle, in eV", "methods_and_checks": [{"for": ["3C-SiC, at the two atoms of one dimer (Si–CH₃ and bare Si)"], "about": "Plane-wave PAW DFT on slabs in the DFT code, with no zero-point terms. A learned potential proposed the structures, r²SCAN+rVV10 converged them, and any other method is a single point on those. This sort of step missed our check against measurements. Against a barrier that we estimated from the measured lifetime of SiH₃ on Si(001) and an assumed prefactor, with zero-point terms added and the lowest of our mechanisms, r²SCAN+rVV10 was 0.34 eV too low (36% of its size). On the same structures the error was 0.34 eV (37%) in HSE06-D3(BJ), 0.53 eV (56%) in rev-vdW-DF2, 0.40 eV (43%) in RPBE. RPBE has no dispersion term, so can put a state that dispersion binds, as it does a large adsorbed molecule, far too high. The methods' agreement is therefore also counted without it."}, {"for": ["diamond, at the two atoms of one dimer (C–CH₃ and bare C)"], "about": "Plane-wave PAW DFT on slabs in the DFT code, with no zero-point terms. A learned potential proposed the structures, r²SCAN+rVV10 converged them, and any other method is a single point on those. This sort of step missed our check against measurements. Against a barrier that we estimated from the measured lifetime of SiH₃ on Si(001) and an assumed prefactor, with zero-point terms added and the lowest of our mechanisms, r²SCAN+rVV10 was 0.34 eV too low (36% of its size). On the same structures the error was 0.34 eV (37%) in HSE06-D3(BJ), 0.53 eV (56%) in rev-vdW-DF2, 0.40 eV (43%) in RPBE. RPBE has no dispersion term, so can put a state that dispersion binds, as it does a large adsorbed molecule, far too high. The methods' agreement is therefore also counted without it. A value “on a cluster” is a hybrid's on the slab, corrected to the named method on a cluster that is cut from it, and so isn't independent of that hybrid's."}], "members": [{"member": "3C-SiC, at the two atoms of one dimer (Si–CH₃ and bare Si)", "r²SCAN+rVV10": 2.31, "HSE06-D3(BJ)": 2.33, "rev-vdW-DF2": 2.23, "RPBE": 2.26, "ωB97M-V": 2.49}, {"member": "diamond, at the two atoms of one dimer (C–CH₃ and bare C)", "r²SCAN+rVV10": 1.6, "CCSD(T) on a cluster": 1.69, "HSE06-D3(BJ)": 1.62, "rev-vdW-DF2": 1.46, "RPBE": 1.5, "ωB97M-V": 1.69}], "agreement": {"margin": 0.03, "all methods but RPBE and CCSD(T) on a cluster": {"on_each_member's_sign": {"agree": 2, "disagree": 0}, "on_each_pair's_order": {"agree": 1, "disagree": 0}}, "all methods": {"on_each_member's_sign": {"agree": 2, "disagree": 0}, "on_each_pair's_order": {"agree": 1, "disagree": 0}}, "HSE06-D3(BJ) against r²SCAN+rVV10": {"on_each_member's_sign": {"agree": 2, "disagree": 0}, "on_each_pair's_order": {"agree": 1, "disagree": 0}, "mean_difference": 0.02, "mean_absolute_difference_as_percent_of_the_mean_size": 1.0, "mean_absolute_difference_in_changes_between_members_as_percent_of_their_mean_size": 0.0}, "rev-vdW-DF2 against r²SCAN+rVV10": {"on_each_member's_sign": {"agree": 2, "disagree": 0}, "on_each_pair's_order": {"agree": 1, "disagree": 0}, "mean_difference": -0.11, "mean_absolute_difference_as_percent_of_the_mean_size": 5.6, "mean_absolute_difference_in_changes_between_members_as_percent_of_their_mean_size": 8.5}, "ωB97M-V against r²SCAN+rVV10": {"on_each_member's_sign": {"agree": 2, "disagree": 0}, "on_each_pair's_order": {"agree": 1, "disagree": 0}, "mean_difference": 0.135, "mean_absolute_difference_as_percent_of_the_mean_size": 6.9, "mean_absolute_difference_in_changes_between_members_as_percent_of_their_mean_size": 12.7}, "RPBE against r²SCAN+rVV10": {"on_each_member's_sign": {"agree": 2, "disagree": 0}, "on_each_pair's_order": {"agree": 1, "disagree": 0}, "mean_difference": -0.075, "mean_absolute_difference_as_percent_of_the_mean_size": 3.8, "mean_absolute_difference_in_changes_between_members_as_percent_of_their_mean_size": 7.0}}}, {"quantity": "the largest rise on the whole way from the reactants to the products, any desorption included, in eV", "methods_and_checks": [{"for": ["3C-SiC, at the two atoms of one dimer (Si–CH₃ and bare Si)"], "about": "Plane-wave PAW DFT on slabs in the DFT code, with no zero-point terms. A learned potential proposed the structures, r²SCAN+rVV10 converged them, and any other method is a single point on those. This sort of step missed our check against measurements. Against a barrier that we estimated from the measured lifetime of SiH₃ on Si(001) and an assumed prefactor, with zero-point terms added and the lowest of our mechanisms, r²SCAN+rVV10 was 0.34 eV too low (36% of its size). On the same structures the error was 0.34 eV (37%) in HSE06-D3(BJ), 0.53 eV (56%) in rev-vdW-DF2, 0.40 eV (43%) in RPBE. RPBE has no dispersion term, so can put a state that dispersion binds, as it does a large adsorbed molecule, far too high. The methods' agreement is therefore also counted without it."}, {"for": ["diamond, at the two atoms of one dimer (C–CH₃ and bare C)"], "about": "Plane-wave PAW DFT on slabs in the DFT code, with no zero-point terms. A learned potential proposed the structures, r²SCAN+rVV10 converged them, and any other method is a single point on those. This sort of step missed our check against measurements. Against a barrier that we estimated from the measured lifetime of SiH₃ on Si(001) and an assumed prefactor, with zero-point terms added and the lowest of our mechanisms, r²SCAN+rVV10 was 0.34 eV too low (36% of its size). On the same structures the error was 0.34 eV (37%) in HSE06-D3(BJ), 0.53 eV (56%) in rev-vdW-DF2, 0.40 eV (43%) in RPBE. RPBE has no dispersion term, so can put a state that dispersion binds, as it does a large adsorbed molecule, far too high. The methods' agreement is therefore also counted without it. A value “on a cluster” is a hybrid's on the slab, corrected to the named method on a cluster that is cut from it, and so isn't independent of that hybrid's."}], "members": [{"member": "3C-SiC, at the two atoms of one dimer (Si–CH₃ and bare Si)", "r²SCAN+rVV10": 2.31, "HSE06-D3(BJ)": 2.33, "rev-vdW-DF2": 2.23, "RPBE": 2.26, "ωB97M-V": 2.49}, {"member": "diamond, at the two atoms of one dimer (C–CH₃ and bare C)", "r²SCAN+rVV10": 1.6, "CCSD(T) on a cluster": 1.69, "HSE06-D3(BJ)": 1.62, "rev-vdW-DF2": 1.46, "RPBE": 1.5, "ωB97M-V": 1.69}], "agreement": {"margin": 0.03, "all methods but RPBE and CCSD(T) on a cluster": {"on_each_member's_sign": {"agree": 2, "disagree": 0}, "on_each_pair's_order": {"agree": 1, "disagree": 0}}, "all methods": {"on_each_member's_sign": {"agree": 2, "disagree": 0}, "on_each_pair's_order": {"agree": 1, "disagree": 0}}, "HSE06-D3(BJ) against r²SCAN+rVV10": {"on_each_member's_sign": {"agree": 2, "disagree": 0}, "on_each_pair's_order": {"agree": 1, "disagree": 0}, "mean_difference": 0.02, "mean_absolute_difference_as_percent_of_the_mean_size": 1.0, "mean_absolute_difference_in_changes_between_members_as_percent_of_their_mean_size": 0.0}, "rev-vdW-DF2 against r²SCAN+rVV10": {"on_each_member's_sign": {"agree": 2, "disagree": 0}, "on_each_pair's_order": {"agree": 1, "disagree": 0}, "mean_difference": -0.11, "mean_absolute_difference_as_percent_of_the_mean_size": 5.6, "mean_absolute_difference_in_changes_between_members_as_percent_of_their_mean_size": 8.5}, "ωB97M-V against r²SCAN+rVV10": {"on_each_member's_sign": {"agree": 2, "disagree": 0}, "on_each_pair's_order": {"agree": 1, "disagree": 0}, "mean_difference": 0.135, "mean_absolute_difference_as_percent_of_the_mean_size": 6.9, "mean_absolute_difference_in_changes_between_members_as_percent_of_their_mean_size": 12.7}, "RPBE against r²SCAN+rVV10": {"on_each_member's_sign": {"agree": 2, "disagree": 0}, "on_each_pair's_order": {"agree": 1, "disagree": 0}, "mean_difference": -0.075, "mean_absolute_difference_as_percent_of_the_mean_size": 3.8, "mean_absolute_difference_in_changes_between_members_as_percent_of_their_mean_size": 7.0}}}, {"quantity": "the reaction energy, in eV", "methods_and_checks": [{"for": ["3C-SiC, at the two atoms of one dimer (Si–CH₃ and bare Si)"], "about": "Plane-wave PAW DFT on slabs in the DFT code, with no zero-point terms. A learned potential proposed the structures, r²SCAN+rVV10 converged them, and any other method is a single point on those. This sort of step missed our check against measurements. Against a barrier that we estimated from the measured lifetime of SiH₃ on Si(001) and an assumed prefactor, with zero-point terms added and the lowest of our mechanisms, r²SCAN+rVV10 was 0.34 eV too low (36% of its size). On the same structures the error was 0.34 eV (37%) in HSE06-D3(BJ), 0.53 eV (56%) in rev-vdW-DF2, 0.40 eV (43%) in RPBE. RPBE has no dispersion term, so can put a state that dispersion binds, as it does a large adsorbed molecule, far too high. The methods' agreement is therefore also counted without it."}, {"for": ["diamond, at the two atoms of one dimer (C–CH₃ and bare C)"], "about": "Plane-wave PAW DFT on slabs in the DFT code, with no zero-point terms. A learned potential proposed the structures, r²SCAN+rVV10 converged them, and any other method is a single point on those. This sort of step missed our check against measurements. Against a barrier that we estimated from the measured lifetime of SiH₃ on Si(001) and an assumed prefactor, with zero-point terms added and the lowest of our mechanisms, r²SCAN+rVV10 was 0.34 eV too low (36% of its size). On the same structures the error was 0.34 eV (37%) in HSE06-D3(BJ), 0.53 eV (56%) in rev-vdW-DF2, 0.40 eV (43%) in RPBE. RPBE has no dispersion term, so can put a state that dispersion binds, as it does a large adsorbed molecule, far too high. The methods' agreement is therefore also counted without it. A value “on a cluster” is a hybrid's on the slab, corrected to the named method on a cluster that is cut from it, and so isn't independent of that hybrid's."}], "members": [{"member": "3C-SiC, at the two atoms of one dimer (Si–CH₃ and bare Si)", "r²SCAN+rVV10": 0.55, "HSE06-D3(BJ)": 0.58, "rev-vdW-DF2": 0.63, "RPBE": 0.66, "ωB97M-V": 0.56}, {"member": "diamond, at the two atoms of one dimer (C–CH₃ and bare C)", "r²SCAN+rVV10": -0.27, "CCSD(T) on a cluster": -0.29, "HSE06-D3(BJ)": -0.25, "rev-vdW-DF2": -0.26, "RPBE": -0.21, "ωB97M-V": -0.28}], "agreement": {"margin": 0.03, "all methods but RPBE and CCSD(T) on a cluster": {"on_each_member's_sign": {"agree": 2, "disagree": 0}, "on_each_pair's_order": {"agree": 1, "disagree": 0}}, "all methods": {"on_each_member's_sign": {"agree": 2, "disagree": 0}, "on_each_pair's_order": {"agree": 1, "disagree": 0}}, "HSE06-D3(BJ) against r²SCAN+rVV10": {"on_each_member's_sign": {"agree": 2, "disagree": 0}, "on_each_pair's_order": {"agree": 1, "disagree": 0}, "mean_difference": 0.025, "mean_absolute_difference_as_percent_of_the_mean_size": 6.1, "mean_absolute_difference_in_changes_between_members_as_percent_of_their_mean_size": 1.2}, "rev-vdW-DF2 against r²SCAN+rVV10": {"on_each_member's_sign": {"agree": 2, "disagree": 0}, "on_each_pair's_order": {"agree": 1, "disagree": 0}, "mean_difference": 0.045, "mean_absolute_difference_as_percent_of_the_mean_size": 11.0, "mean_absolute_difference_in_changes_between_members_as_percent_of_their_mean_size": 8.5}, "ωB97M-V against r²SCAN+rVV10": {"on_each_member's_sign": {"agree": 2, "disagree": 0}, "on_each_pair's_order": {"agree": 1, "disagree": 0}, "mean_difference": 0.0, "mean_absolute_difference_as_percent_of_the_mean_size": 2.4, "mean_absolute_difference_in_changes_between_members_as_percent_of_their_mean_size": 2.4}, "RPBE against r²SCAN+rVV10": {"on_each_member's_sign": {"agree": 2, "disagree": 0}, "on_each_pair's_order": {"agree": 1, "disagree": 0}, "mean_difference": 0.085, "mean_absolute_difference_as_percent_of_the_mean_size": 20.7, "mean_absolute_difference_in_changes_between_members_as_percent_of_their_mean_size": 6.1}}}]}